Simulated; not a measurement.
{"formula": "PbSe", "space_group": "Fm-3m", "property": "phonon spectrum", "method": {"name": "harmonic phonons by finite displacements in r²SCAN+rVV10", "program": "The DFT code for the forces and phonopy 4.13 for the interpolation, with our own scripts for the force constants and sums", "known_error": "In our tests of r²SCAN on insulators without moments, the highest optical frequency at Γ, without any longitudinal shift, was typically 1.3% from the measured one (91 crystals) and the entropy at 298 K 1.2% (62), with nine in ten within about 6 and 4%, but one soft polar mode was 30% too low."}, "notes": ["The force constants are from frozen waves at 11 distinct wavevectors, on a superlattice that is at least 21 Å across.", "The LO–TO splitting is from Born charges and ε∞ found by perturbation theory with r²SCAN.", "The optical frequencies at Γ are without the shift of the longitudinal modes.", "The sums over the modes are given whether or not the crystal survives to each temperature, and leave out anharmonicity and thermal expansion.", "An instability between the calculated wavevectors could be missed, as could a weak one to a uniform strain.", "The Debye temperature is that of a Debye spectrum with the same mean frequency, and can lie far from the usual one, which rests on the sound waves.", "The dispersion's lines are in the reciprocal axes of the conventional cell, and run from Γ up to the wave that doubles the primitive cell. A point with * is interpolated, which is least sure for the lowest branches, and can make a real mode imaginary. At ζ = 0 the longitudinal modes have their shift for that direction.", "The vibrations are calculated without spin–orbit coupling, which can shift them with such heavy atoms.", "The remaining notes are on the crystal's structure and ground state.", "Without spin–orbit coupling, the gap in r²SCAN+rVV10 of a compound of Pb, Bi or Po can be far wider than the real one, as it is in PbTe and Bi₂Te₃.", "With spin–orbit coupling a gap in r²SCAN+rVV10 is usually too narrow, so it needn't be nearer the real one than the gap without."], "values": {"has_imaginary_modes": false, "highest_frequency_cm-1": 156, "optical_frequencies_at_gamma_cm-1": [44, 44, 44], "highest_longitudinal_frequency_at_gamma_cm-1": 148, "frequencies_at_zone_boundary_cm-1": {"X": [35, 35, 50, 70, 70, 81], "L": [53, 53, 102, 126, 126, 147]}, "dispersion_cm-1": {"(ζ, 0, 0)": {"ζ = 0": [0, 0, 0, 44, 44, 148], "ζ = 1/4*": [16, 16, 50, 56, 56, 156], "ζ = 1/2": [29, 29, 68, 68, 77, 136], "ζ = 3/4*": [35, 35, 66, 71, 71, 109], "ζ = 1": [35, 35, 50, 70, 70, 81]}, "(ζ, ζ, 0)": {"ζ = 0": [0, 0, 0, 44, 44, 148], "ζ = 1/4": [24, 35, 59, 68, 103, 152], "ζ = 1/2": [42, 50, 79, 89, 122, 141], "ζ = 3/4": [44, 49, 67, 82, 104, 123], "ζ = 1": [35, 35, 50, 70, 70, 81]}, "(ζ, ζ, ζ)": {"ζ = 0": [0, 0, 0, 44, 44, 148], "ζ = 1/8*": [22, 22, 36, 71, 71, 149], "ζ = 1/4*": [37, 37, 68, 106, 106, 155], "ζ = 3/8*": [49, 49, 90, 122, 122, 155], "ζ = 1/2": [53, 53, 102, 126, 126, 147]}}, "density_of_states": {"bin_width_cm-1": 10, "percent_of_modes": [0, 0, 2, 7, 21, 5, 4, 11, 11, 6, 6, 8, 7, 6, 5, 2]}, "mean_frequency_cm-1": 82, "mean_frequency_by_element_cm-1": {"Pb": 58, "Se": 107}, "debye_temperature_of_the_mean_frequency_K": 158, "widest_gap_cm-1": 0, "zero_point_energy_meV_per_atom": 15.3, "vibrational_free_energy_meV_per_atom": {"50 K": 13, "100 K": 3, "200 K": -32, "298 K": -79, "600 K": -268, "1000 K": -579}, "vibrational_entropy_J_per_K_mol_atoms": {"50 K": 11.6, "100 K": 25.0, "200 K": 41.1, "298 K": 50.8, "600 K": 68.1, "1000 K": 80.8}, "isochoric_heat_capacity_J_per_K_mol_atoms": {"50 K": 16.0, "100 K": 21.9, "200 K": 24.1, "298 K": 24.6, "600 K": 24.8, "1000 K": 24.9}, "isochoric_specific_heat_at_298_K_J_per_g_K": 0.172, "mean_on_site_force_constant_N_per_m": {"Pb": 47, "Se": 57}, "rms_displacement_along_one_axis_at_298_K_Å": {"Pb": 0.127, "Se": 0.109}, "rms_displacement_along_one_axis_at_0_K_Å": {"Pb": 0.04, "Se": 0.047}}, "measured": ["The measured heat capacity is 25.1 J/(K·mol of atoms), at 298 K (quoted by the CRC Handbook of Chemistry and Physics, 2000).", "The measured standard entropy is 51.25 J/(K·mol of atoms), at 298 K (quoted by the CRC Handbook of Chemistry and Physics, 2000).", "A measured heat capacity is at constant pressure, and so tends to lie above one at constant volume. It also includes any share of the spins and of the conduction electrons.", "A measured entropy includes any share of the spins and of the conduction electrons, and what expansion adds, which a value at a fixed volume leaves out.", "Measured: Debye temperature 138 K (200 K, calorimetric).", "Measured: Debye temperature 138 K (cubic, single crystal).", "Measured: heat capacity 48.6 J/(mol K) (300 K).", "Measured: heat capacity 50.3 J/(mol K) (NaCl type, 300 K).", "Measured: heat capacity 50.2 J/(mol K) (298.15 K, evaluated compilation).", "Measured: standard entropy 24.2 cal/(mol K) (298 K).", "Measured: standard entropy 102.5 J/(mol K), or 51.25 J/(K·mol of atoms) (clausthalite, 298.15 K).", "Measured: standard entropy 102.5 J/(mol K), or 51.25 J/(K·mol of atoms) (298.15 K, evaluated compilation).", "Measured: zone-centre LO phonon 133 cm⁻¹ (NaCl type, 300 K).", "Measured: zone-centre TO phonon 44 cm⁻¹ (300 K).", "Measured: zone-centre TO phonon 44 cm⁻¹ (NaCl type, 77 K).", "Measured: zone-centre TO phonon 5.5 meV (rock-salt)."], "structure": {"cell": {"a": 6.14}, "sites": [["Pb", "4a", 0, 0, 0], ["Se", "4b", 0.5, 0.5, 0.5]], "relaxed_in": "r²SCAN+rVV10", "starting_structure": "a calculated one from the Materials Project"}, "ground_state": {"method": "r²SCAN+rVV10", "program": "dft", "energy_above_hull_meV_per_atom": 0, "magnetic_order": "none"}, "notes_on_the_results": {"notes": ["The zone's boundary is listed only where a wave doubles the cell. The softest mode there has 93% of its kinetic energy on Pb, and moves the atoms mostly across the wavevector. Pb moves furthest.", "The spectrum has no gap wider than 6 cm⁻¹.", "The remaining notes are on the crystal's structure and ground state.", "The crystal's relaxation began in space group Pnma with 8 atoms in the primitive cell, and ended within 0.03 Å of the higher symmetry of space group Fm-3m.", "An estimate puts this formula's other structure higher. It rests on a stored DFT result in the DFT code's r²SCAN+rVV10."]}, "run_times": {"this_property": ["r²SCAN+rVV10 single point, 3 runs (2 atoms, 1,024 k-points): 6 to 14 s each on 4 vCPUs (AMD EPYC), summing to 34 s.", "r²SCAN+rVV10 single point, 14 runs: from 7 s (4 atoms, 512 k-points) to 43 s (16 atoms, 128 k-points) on 16 vCPUs, summing to 6.1 min.", "r²SCAN DFPT permittivity and Born charges with their ground state (2 atoms, 9×9×9 k-mesh, further k-points of its own for the field's response): 14 s on 4 vCPUs (AMD EPYC).", "phonopy, phonon spectrum and thermal properties from given force constants (2 atoms): 1 s on 4 vCPUs (AMD EPYC).", "phonopy, phonon density of states from given force constants (2 atoms): 3 s on 4 vCPUs (AMD EPYC).", "phonopy, phonon dispersion from given force constants (2 atoms): 2 s on 4 vCPUs (AMD EPYC).", "Together these used 1.7 vCPU-hours."]}}